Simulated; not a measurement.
{"formula": "ZnMo2O7", "space_group": "P2_1", "property": "vacancy", "of": {"defect": "O vacancy", "charge": 0}, "method": {"name": "r²SCAN supercell, relaxed in a fixed cell", "program": "dft", "known_error": "In 25 pure metals the vacancy's energy was 0.3 eV from the measured one on average and up to 1.1 eV off, and O's in twelve oxides 0.8 eV and up to 1.9; no alloy or metallic compound was checked, and of magnetic compounds only two oxides, whose O vacancies were 0.3 and 0.9 eV too high."}, "notes": ["Only the neutral defect was calculated, though in a crystal with a gap a charged one may cost less.", "An element's sites are numbered in the order in which the structure lists them.", "The remaining notes are on the crystal's structure and ground state.", "In a wide-gap oxide of Ti, V, Nb, Ta, Mo or W, the gap in r²SCAN is typically 0 to 15% below the measured edge of absorption, by our tests."], "caution": "Some of these results are doubtful; see the notes after them.", "structure": {"cell": {"a": 5.778, "b": 6.859, "c": 8.021, "beta": 109.59}, "sites": [["Zn", "2a", -0.1157, 0, 0.1164], ["Mo", "2a", 0.0175, 0.5234, 0.289], ["Mo", "2a", 0.5367, 0.4662, 0.714], ["O", "2a", 0.02, 0.4342, 0.0816], ["O", "2a", 0.1997, 0.0982, 0.2811], ["O", "2a", 0.1888, 0.8834, 0.6582], ["O", "2a", 0.1098, 0.2589, 0.7372], ["O", "2a", 0.304, 0.491, 0.4921], ["O", "2a", 0.3637, 0.7299, 0.2418], ["O", "2a", 0.4374, 0.5592, 0.8848]], "relaxed_in": "r²SCAN", "starting_structure": "a calculated one from the Materials Project"}, "values": {"formation_energy_with_its_atom_put_in_its_element_eV": null, "element_as": null, "change_of_net_moment_muB": null}, "ground_state": {"method": "r²SCAN", "program": "dft", "energy_above_hull_meV_per_atom": 70, "magnetic_order": "none"}, "notes_on_the_results": {"notes": ["Another defect let the crystal relax to a form that is 5 meV per atom lower, so the crystal is unstable at 0 K, and these numbers are for the undistorted form.", "Its energy isn't settled. Of the 42 atoms over 5.0 Å away, it moves 10 by more than the 0.5 Å that is allowed. The largest such move is O's 1.61 Å, so the supercell may be too small for it, or the crystal unstable. In a supercell of 80 atoms that repeats every 10.7 Å, the calculation gave 2.99 eV for the vacancy on O3, against O₂ molecules. A lone vacancy's energy in this crystal may be very different, so nothing here counts as a value. A learned potential (PET-OMat) gave DFT its first guess.", "The remaining notes are on the crystal's structure and ground state.", "The crystal's relaxation moved far from the starting structure."]}, "run_times": {"this_property": ["The learned potential PET-OMat, relaxations of a supercell with a vacancy (79 atoms, 7 defect positions): 5.4 min on 16 vCPUs (AMD EPYC).", "r²SCAN relaxation in a fixed cell, 17 runs (9 k-points): from 61 s (79 atoms, 8 steps) to 12 min (79 atoms, spin-polarised, 48 steps) on 16 vCPUs (AMD EPYC), summing to 43 min.", "r²SCAN single point, 28 runs: from 23 s (79 atoms, 9 k-points) to 1.7 min (79 atoms, 9 k-points, spin-polarised) on 16 vCPUs (AMD EPYC), summing to 28 min.", "r²SCAN single point, 2 runs (20 atoms): 17 s (36 k-points) and 22 s (48 k-points) on 4 vCPUs (AMD EPYC).", "Together these used 20 vCPU-hours.", "Its runs, timed or not, include those on the perfect crystal, but not any shared ones behind its element's energy."]}}